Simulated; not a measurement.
{"formula": "TmAuIn", "space_group": "P-62m", "property": "surface energy and work function", "of": {"face": "(1 0 -1 0)", "termination": "half a plane of TmAuIn, with In at 1.76 Å beneath it as cut"}, "method": {"name": "r²SCAN on a slab", "program": "our DFT code", "known_error": "In our r²SCAN tests, work functions were 0.2 eV too low on average and up to 0.7 (37 faces of 16 crystals), and five elements' mean surface energies within 21% of measurement; compounds' are untested."}, "notes": ["The surface stress is rough: in our test on one face of a metal, it went from 0.8 to 1.9 N/m with the mesh and the thickness.", "The cut leaves half of one plane on each side, and a face that ends in a whole plane can have very different values.", "The cut breaks 13.5 Tm–Au (3.04 to 3.09 Å), 13.5 Tm–In (3.34 Å) and 10.1 Au–In (2.80 to 2.86 Å) bonds per nm², for the two new faces together.", "The slab is bare and stoichiometric. A learned potential (PET-OMat) chose its cut and starting positions, from which r²SCAN relaxed it. A reconstruction may have been missed, and no other thickness was tried.", "The values leave out spin–orbit coupling.", "The remaining notes are on the crystal's structure and ground state.", "Tm is calculated as trivalent, with its 4f electrons held in the core, so their moment and levels are left out. Its PAW file is pslibrary's, regenerated with an added f projector that was set by agreement with VASP.", "The ground state's values with spin–orbit coupling are our DFT code's without it, plus the changes that VASP finds in r²SCAN, since our DFT code can't add it with our PAW files that hold 4f electrons in the core."], "caution": "The crystal's structure or ground state is in some doubt; see the notes after the results.", "values": {"surface_energy_J_per_m2": 1.35, "work_function_eV": 4.08, "tensile_surface_stress_averaged_over_directions_N_per_m": 1.3, "outer_atoms_move_out_from_slab_middle_A": {"Tm": -0.32, "In": 0.45, "Au": -0.21}}, "structure": {"cell": {"a": 7.686, "c": 3.867}, "sites": [["Tm", "3f", 0.4022, 0, 0], ["Au", "1a", 0, 0, 0], ["Au", "2d", "1/3", "2/3", 0.5], ["In", "3g", 0.7358, 0, 0.5]], "relaxed_in": "r²SCAN", "starting_structure": "a calculated one from the Materials Project", "slab": {"atoms": 36, "thickness_A": 13.3, "surface_cell": {"a": 3.87, "b": 15.37, "gamma": 90.0}}}, "ground_state": {"method": "r²SCAN", "program": "our DFT code", "energy_above_hull_meV_per_atom": 0, "magnetic_order_without_4f_moments": "none"}, "notes_on_the_results": {"notes": ["Another cut of this face gives 1.36 J/m², as the mean of its two sides.", "The remaining notes are on the crystal's structure and ground state.", "Learned potentials relaxed some other structures of this formula and put them higher, and DFT didn't calculate them, so one may still be lower."]}, "run_times": {"this_property": ["The learned potential PET-OMat, first guess at the structure, which DFT may not use (9 atoms): 8 s on 4 vCPUs (AMD EPYC).", "The learned potential PET-OMat, screening and relaxations of candidate slabs, 3 runs (at most 112 atoms): from 28 s (1 face) to 3.7 min (11 faces) on 16 vCPUs, summing to 4.8 min.", "Our DFT code, r²SCAN relaxation in a fixed cell, 4 runs (cell with vacuum, 5 steps): from 41 s (27 atoms, 25 k-points) to 82 s (36 atoms, 25 k-points) on 16 vCPUs (AMD EPYC), summing to 4.1 min.", "Our DFT code, r²SCAN single point, 5 runs: from 35 s (27 atoms, 64 k-points, cell with vacuum) to 1.7 min (36 atoms, 56 k-points, cell with vacuum) on 16 vCPUs (AMD EPYC), summing to 6.0 min.", "Our DFT code, r²SCAN single point, 3 runs (9 atoms): from 47 s (1,088 k-points) to 3.2 min (1,120 k-points) on 4 vCPUs (AMD EPYC), summing to 6.5 min.", "Together these used 4.4 vCPU-hours.", "These runs were for 4 cuts of its faces together."]}}